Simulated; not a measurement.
{"formula": "Bi2SiO5", "space_group": "Cmc2_1", "property": "point defect", "of": {"defect": "P on Si's site"}, "method": {"name": "HSE06 supercell at one k-point, with the atoms held where r²SCAN left them after a search in PBEsol, and corrected for its size", "program": "VASP 6.6.1, with our DFT code for the band gap and the permittivities, and pydefect 0.10.1 for the correction", "known_error": "Twenty donors' levels were 0.13 eV from measured ones on average, but the eight deeper than 0.1 eV were 0.3 off and the worst 1.2."}, "notes": ["Charges from +1 to −1 were calculated, in a supercell of 64 atoms whose images lie 9.7 Å apart. There, at one mean-value k-point, away from Γ, VASP relaxed ten defect structures with PBEsol, and then, with r²SCAN, the best at each charge that the defect held. A relaxation stops, often at its first step in the second functional, once it is predicted to gain under 4 meV more in the first or 8 meV in the second, and that gain is counted. One that runs out of steps may have up to 50 meV left. The size correction (after Kumagai and Oba) uses a static permittivity of 16 to 46 by axis.", "Only the nearest neighbours are listed, so longer bonds may be left out.", "In such a compound of Bi, HSE06's gap may be too wide as well as too narrow, and the levels' depths err with it.", "The remaining notes are on the crystal's structure and ground state.", "With spin–orbit coupling a gap in r²SCAN is usually too narrow, so it needn't be nearer the real one than the gap without."], "values": {"host_band_gap_eV": 4.02, "stable_charges": [1, -1], "transition_levels": [{"charges": "+1/-1", "above_valence_band_eV": 3.88, "below_conduction_band_eV": 0.14}]}, "structure": {"cell": {"a": 15.236, "b": 5.49, "c": 5.34}, "sites": [["Bi", "8b", 0.1654, 0.2186, 0], ["Si", "4a", 0, 0.3223, 0.4382], ["O", "4a", 0, 0.4777, 0.7036], ["O", "8b", 0.0909, 0.1741, 0.4179], ["O", "8b", 0.2512, 0.4864, 0.2248]], "relaxed_in": "r²SCAN", "starting_structure": "a calculated one from the Materials Project"}, "ground_state": {"method": "r²SCAN", "program": "our DFT code", "energy_above_hull_meV_per_atom": 11, "magnetic_order": "none"}, "notes_on_the_results": {"notes": ["VASP then ran HSE06 on three of the defect's structures and on the perfect cell, with the atoms held. Those are the states that were stable in r²SCAN or might become so, and the hybrid hasn't tested any other charge. The valence-band top is the perfect cell's highest level, moved by r²SCAN's step from its k-point to the true top, and the gap of 4.0 eV is HSE06's by our DFT code. These values leave out spin–orbit coupling, which narrows the ground state's gap by 0.35 eV.", "As the Fermi level rises through the gap, the defect's charge goes from +1 to −1. (+1/−1) lies 3.88 eV above the valence-band top and 0.14 eV below the conduction-band bottom. It takes more than one electron at once (negative U), and there the charge 0 lies 0.14 eV higher by a hydrogen-like estimate.", "Counting from the valence-band top, the study from r²SCAN's energies, in the same gap, has (+1/−1) at 3.75 eV.", "At a charge of +1, it has 4 O at 1.51 to 1.59 Å, where Si had 4 O at 1.61 to 1.67 Å. At a charge of −1, it has 3 O at 1.58 to 1.69 Å, where Si had 4 O at 1.61 to 1.67 Å, and lies 0.9 Å off the site, and 2 O atoms have moved 0.9 to 1.1 Å off their sites.", "The remaining notes are on the crystal's structure and ground state.", "Without spin–orbit coupling, a wide gap in r²SCAN of an oxide of Bi is typically within about 10% of the measured edge of absorption."]}, "run_times": {"this_property": ["Our DFT code, HSE06 single point (16 atoms, 24 k-points): 20 s on 16 vCPUs (AMD EPYC).", "Our DFT code, r²SCAN single point with band energies (16 atoms, 100 k-points, bands at 4 k-points): 19 s on 4 vCPUs (AMD EPYC).", "Our DFT code, r²SCAN DFPT Γ-point phonons, permittivity and Born charges with their ground state (16 atoms, 36 k-points, 36-point k-mesh for the density and further k-points of its own for the field's response): 72 s on 4 vCPUs (AMD EPYC 9R05).", "Our DFT code, r²SCAN DFPT Γ-point phonons with their ground state (16 atoms, 200 k-points): 54 s on 16 vCPUs (AMD EPYC).", "pydefect, finite-size charge corrections, 11 runs: 2 to 4 s each on 4 vCPUs, summing to 29 s.", "Its runs, timed or not, include those on the perfect crystal, and the semilocal search for the defect's structures."]}}